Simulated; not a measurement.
{"formula": "BaZrS3", "space_group": "Pnma", "property": "quasiparticle band gap", "method": {"name": "G₀W₀ from r²SCAN, without phonons or spin–orbit coupling, but for the values that name the coupling", "program": "dft", "known_error": "In our tests on nine chalcogenides, nitrides and silicides of early transition metals, G₀W₀ from r²SCAN missed the measured gap by 0.15 eV on average, and was usually too wide."}, "notes": ["For the gap with spin–orbit coupling, each band edge is moved as the coupling moves it in r²SCAN.", "The DFT code gives the quasiparticle levels, and our own scripts extrapolate them in plane waves and k-points and interpolate them onto a denser mesh of k-points.", "Coordinates of k are in the reciprocal axes of the conventional cell."], "caution": "Some of these results are doubtful; see the notes after them.", "values": {"band_gap_eV": 2.07, "gap_type": "direct, or nearly so", "valence_top_at": "Γ", "conduction_bottom_at": "Γ", "least_direct_gap_eV": 2.07, "numerical_error_eV": 0.06, "quasiparticle_weight_at_valence_top": 0.75, "quasiparticle_weight_at_conduction_bottom": 0.76, "gap_between_the_same_states_in_r²SCAN_eV": 1.34, "gap_between_the_same_states_with_bare_exchange_eV": 8.2, "band_gap_with_spin_orbit_eV": 2.02, "least_direct_gap_with_spin_orbit_eV": 2.02}, "measured": ["The measured band gap is 1.92 eV, at room temperature, by photoluminescence, on a single crystal, taken here to be of the form with space group Pnma (Nielsen et al., arXiv:2503.16180, 2025).", "A measured gap includes the effects of vibrations and of spin–orbit coupling, which usually narrow it, and an optical one is lower again by the exciton's binding. Where the gap is indirect, a value that isn't said to be direct or indirect may be the lowest direct gap.", "Measured: band gap 1.92 eV (single crystal, 295 K, band-to-band photoluminescence).", "Measured: band gap 1.73 eV (perovskite, direct, UV-Vis and photoluminescence).", "Measured: band gap 1.78 eV (powder, diffuse reflectance).", "Measured: band gap 1.94 eV (powder).", "Measured: band gap 1.83 eV (distorted perovskite, powder, diffuse reflectance and transmittance)."], "structure": {"cell": {"a": 7.098, "b": 9.993, "c": 7.011}, "sites": [["Ba", "4c", 0.0467, 0.25, 0.4902], ["Zr", "4a", 0, 0, 0], ["S", "4c", 0.4951, 0.25, 0.5633], ["S", "8d", 0.2105, 0.533, 0.7105]], "relaxed_in": "r²SCAN+rVV10", "starting_structure": "a calculated one from the Materials Project"}, "ground_state": {"method": "r²SCAN+rVV10", "program": "dft", "energy_above_hull_meV_per_atom": 0, "band_gap_eV": 1.33, "magnetic_order": "none"}, "notes_on_the_results": {"notes": ["G₀W₀ starts from r²SCAN without rVV10, whose gap on this structure is 1.34 eV.", "Other k-points, in another valley or along a flat band, lie so near an edge in energy that whether the gap is direct is too close to tell. Taken at face value, the valence band is 0.02 eV lower at the zone-boundary point k = (0.5, 0, 0.5) than at Γ.", "On 32 k-points, with the screening and the empty bands cut off at 100 eV, G₀W₀'s gap is an unconverged 1.96 eV. Extrapolating the mesh, from 16 and 32 points, changes that by +0.02 eV. Extrapolating the basis, by runs with harder PAW files and cutoffs of up to 260 eV on a coarser mesh, and by a remainder that is fitted to higher cutoffs in small cells, changes it by +0.09 eV. The numerical error is about ±0.06 eV, mostly from the basis."]}, "run_times": {"this_property": ["G₀W₀@r²SCAN quasiparticle energies with their ground state, 3 runs (20 atoms): from 42 s (2 k-points, 1,209 bands, 100 eV screening cutoff) to 96 s (4 k-points, 1,209 bands, 100 eV screening cutoff) on 4 vCPUs (Intel Xeon), summing to 3.4 min.", "G₀W₀@r²SCAN quasiparticle energies with their ground state, 2 runs (20 atoms): 35 s (2 k-points, 2,473 bands, 165 eV screening cutoff) and 71 s (16 k-points, 1,209 bands, 100 eV screening cutoff) on 16 vCPUs (AMD EPYC).", "G₀W₀@r²SCAN quasiparticle energies with their ground state, 2 runs (20 atoms): 57 s (32 k-points, 1,209 bands, 100 eV screening cutoff) and 90 s (2 k-points, 4,814 bands, 260 eV screening cutoff) on 60 vCPUs (AMD EPYC).", "r²SCAN+rVV10 single point with band energies, 2 runs (20 atoms, 24 k-points): 16 s (bands at 1 k-point) and 18 s (bands at 6 k-points) on 4 vCPUs (Intel Xeon).", "r²SCAN single point, 2 runs (20 atoms): 14 s (24 k-points) and 29 s (90 k-points) on 4 vCPUs (Intel Xeon 6975P-C).", "r²SCAN single point with band energies, 3 runs (20 atoms, 24 k-points): from 25 s (bands at 10 k-points) to 36 s (bands at 57 k-points) on 4 vCPUs, summing to 96 s.", "r²SCAN+SOC single point with band energies (20 atoms, 24 k-points, with a search for the band edges over many further k-points): 18 s on 16 vCPUs (AMD EPYC).", "Together these used 3.4 vCPU-hours."]}}